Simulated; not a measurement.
{"formula": "PaAs", "space_group": "Fm-3m", "property": "optical response and colour of a metal", "method": {"name": "r²SCAN", "program": "dft", "known_error": "In our tests on 21 metals, its reflectance near 633 nm missed the measured one by 4 percentage points in the median, but by 19 to 28 in copper, TiN and AuAl₂, and in an earlier test by 38 in VN."}, "notes": ["The spectrum is that of independent particles, without local fields or spin–orbit coupling. The free electrons' damping isn't calculated, but taken as 0.1 eV. The transitions between bands are smeared by 0.1 eV, and their lifetimes, which would smooth peaks and dips, are left out.", "A reflectance is a flat surface's at normal incidence, and the colour is that of its mirror reflection in daylight. They and ε are means over polarisations. The film is free-standing and has that mean ε, and the sunlight is AM1.5G. The sphere is far smaller than the wavelength, and a value for a range is a mean over photon energy. The dip is the lowest clear local minimum from 390 to 750 nm, and its place is only rough.", "Correlation, which makes the electrons of a narrow f band heavier, is left out, so the real plasma energies are probably lower. r²SCAN misplaces the f levels of Pa, so the transitions from or to them are unreliable.", "The lowest plasmon is taken as the first energy at which ε₁ rises through zero with an ε₂ under 2, or under 5 if that zero is sharp. The strongest peak of energy loss can lie far higher. Over 8 eV ε₁ often grazes zero, so the plasmon can be many eV wide, and another zero could have counted. Its energy hasn't been tested against measurement.", "The remaining notes are on the crystal's structure and ground state.", "Few compounds of Pa have been made, so a missing competing phase is likelier than usual.", "DFT can miss strong correlation in the 5f bands of protactinium, so the real states at the Fermi level may be quite different."], "values": {"unscreened_plasma_energy_of_free_electrons_eV": 2.61, "lowest_plasmon_eV": 13.05, "interband_onset_eV": null, "reflectance_percent": {"450 nm": 39, "550 nm": 27, "633 nm": 25, "650 nm": 27}, "permittivity_at_633_nm": {"ε1": 3.7, "ε2": 5.5}, "dip_in_reflectance": {"wavelength_nm": 600, "reflectance_percent": 25}, "interband_ε2": {"0.5 eV": 53, "0.75 eV": 59, "1 eV": 23, "1.25 eV": 14, "1.5 eV": 11, "2 eV": 5.3, "3 eV": 23, "5 eV": 7.1}, "colour_CIELAB": {"L*": 59, "a*": 4, "b*": -16, "C*": 17}, "sunlight_absorbed_by_an_opaque_piece_percent": 53, "daylight_through_a_10_nm_film_percent": 56, "absorption_of_a_small_sphere_in_water_um2_per_um3": {"400 to 700 nm": 8.7, "700 to 1350 nm": 11}, "mean_interband_ε2_from_800_to_2500_nm": 30}, "structure": {"cell": {"a": 5.782}, "sites": [["Pa", "4a", 0, 0, 0], ["As", "4b", 0.5, 0.5, 0.5]], "relaxed_in": "r²SCAN", "starting_structure": "a calculated one from the Materials Project"}, "ground_state": {"method": "r²SCAN", "program": "dft", "energy_above_hull_meV_per_atom": 0, "magnetic_order": "none"}, "notes_on_the_results": {"notes": ["The mean ε₁ first rises through zero at 0.60 eV, but with an ε₂ of 54 that is too damped to count as a plasmon. The lowest zero that is sharp, or has little loss, is the plasmon at 13.05 eV.", "Up to 8 eV, the mean ε₂ of the transitions between bands has local peaks of 23 at 3.1 eV and 15 at 7.3 eV. It is already over 1 at 0.3 eV, the lowest energy that is looked at, so no onset is given. A clear window, in which it stays under 1 just above the plasmon, is looked for only where the plasmon lies under 5 eV.", "Between 0.5 and 5 eV, a small sphere of it in water absorbs with its most prominent peak at 4.56 eV, where its cross-section for each volume is 64 μm² per μm³ and ε is −0.74 + 6.4i. The sphere's plasmon needs ε₁ near −3.5 and a small ε₂."]}, "run_times": {"this_property": ["r²SCAN single point with independent-particle optics (2 atoms, 11×11×11 k-mesh, 27 empty bands): 25 s on 4 vCPUs (AMD EPYC)."]}}